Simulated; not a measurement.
{"formula": "C14H10BrN3O3", "space_group": "P1", "property": "orbital make-up of the electronic states", "method": {"name": "r²SCAN+rVV10, with Löwdin's projections of the states", "program": "our DFT code", "known_error": "In our tests on 61 crystals, our DFT code and VASP agreed within 0.05 eV on a centre and 1 point on a share nine times in ten, but another choice of orbitals often changes a share by 10 to 60% of itself, and typically moves a centre by 0.1 eV, or by 0.3 for an early metal's d and 0.7 for a metal's p."}, "notes": ["Our DFT code projects the states on free atoms' orbitals, made orthogonal by Löwdin's method, and our own script averages over energy, so counts and shares are approximate.", "A shell's centre is the mean energy of the middle 80% of its filled states, over all its element's atoms, and its marks are the means around their 10% and 90% points. Its count includes its share of the bonds, so a formally empty shell has one too.", "Energies are from the valence-band top, and states are counted down to −12 eV. A shell may have gaps between its marks, so its centre is a mean and needn't be a level. Weight in a distant band can pull a mark far out, and the centre too.", "The shares of the highest filled and the lowest empty state are means over any states that are degenerate with them. Those within 0.3 eV can differ, since a flatter band nearby can outweigh that state.", "The rest of the states lies in shells that aren't named, such as most elements' outer s, or in no orbital, as between the atoms.", "These states are calculated without spin–orbit coupling, which would split Br 4p.", "The remaining notes are on the crystal's structure and ground state.", "In a crystal of molecules, the gap in r²SCAN+rVV10 was typically 35 to 45% narrower than by G₀W₀ in our tests."], "caution": "Some of these results are doubtful; see the notes after them.", "structure": {"cell": {"a": 4.822, "b": 6.566, "c": 10.397, "alpha": 94.95, "beta": 95.1, "gamma": 95.14}, "sites": [["C", "1a", 0, 0, 0], ["C", "1a", 0.0092, 0.2731, 0.1806], ["C", "1a", 0.0158, 0.2292, 0.6005], ["C", "1a", 0.0668, 0.9699, 0.4278], ["C", "1a", 0.1483, 0.1617, 0.4932], ["C", "1a", 0.5507, 0.7734, 0.0897], ["C", "1a", 0.6537, 0.9638, 0.1523], ["C", "1a", 0.6734, 0.701, 0.9812], ["C", "1a", 0.7262, 0.909, 0.5766], ["C", "1a", 0.7583, 0.6468, 0.3855], ["C", "1a", 0.8058, 0.1012, 0.6426], ["C", "1a", 0.8513, 0.8379, 0.4664], ["C", "1a", 0.8791, 0.078, 0.1087], ["C", "1a", 0.8962, 0.8118, 0.9346], ["H", "1a", 0.0781, 0.3801, 0.6506], ["H", "1a", 0.1614, 0.9191, 0.3414], ["H", "1a", 0.1773, 0.0878, 0.9675], ["H", "1a", 0.3123, 0.2617, 0.4596], ["H", "1a", 0.3805, 0.6817, 0.125], ["H", "1a", 0.5366, 0.591, 0.3743], ["H", "1a", 0.5612, 0.0211, 0.2378], ["H", "1a", 0.6211, 0.3507, 0.2286], ["H", "1a", 0.7032, 0.1467, 0.7272], ["H", "1a", 0.9909, 0.7519, 0.8503], ["O", "1a", 0.2609, 0.3272, 0.1827], ["O", "1a", 0.3764, 0.8586, 0.7121], ["O", "1a", 0.4741, 0.5968, 0.5894], ["N", "1a", 0.5103, 0.7798, 0.6294], ["N", "1a", 0.8338, 0.385, 0.246], ["N", "1a", 0.9394, 0.5544, 0.3251], ["Br", "1a", 0.5299, 0.4428, 0.8939]], "relaxed_in": "r²SCAN+rVV10", "starting_structure": "a measured one from the Crystallography Open Database"}, "values": {"filled_shells": {"C 2p": {"electrons_per_atom": 2.7, "centre_eV": -4.81, "lower_mark_eV": -9.5, "upper_mark_eV": -1.0}, "H 1s": {"electrons_per_atom": 0.7, "centre_eV": -5.97, "lower_mark_eV": -10.1, "upper_mark_eV": -3.0}, "O 2p": {"electrons_per_atom": 4.5, "centre_eV": -3.43, "lower_mark_eV": -8.2, "upper_mark_eV": -0.9}, "N 2p": {"electrons_per_atom": 2.9, "centre_eV": -5.75, "lower_mark_eV": -10.1, "upper_mark_eV": -0.8}, "Br 4p": {"electrons_per_atom": 5.0, "centre_eV": -2.11, "lower_mark_eV": -5.3, "upper_mark_eV": -0.6}}, "shares_within_0.3_eV_of_the_valence_band_top_percent": {"C 2p": 51, "N 2p": 29, "Br 4p": 11, "O 2p": 9, "the rest": 1}, "shares_within_0.3_eV_of_the_conduction_band_bottom_percent": {"O 2p": 39, "C 2p": 32, "N 2p": 27, "the rest": 3}, "shares_of_the_highest_filled_state_percent": {"C 2p": 51, "N 2p": 35, "O 2p": 7, "Br 4p": 6, "the rest": 1}, "shares_of_the_lowest_empty_state_percent": {"O 2p": 36, "C 2p": 35, "N 2p": 26, "the rest": 3}}, "ground_state": {"method": "r²SCAN+rVV10", "program": "our DFT code", "energy_above_hull_meV_per_atom": 401, "magnetic_order": "none"}, "notes_on_the_results": {"notes": ["What a shell has below the lowest energy that is counted, as in the 2s bands of N, O and F, is left out, so its count can be short. That limit may run through a band here, so the marks and centres of H 1s and N 2p may depend on it.", "The remaining notes are on the crystal's structure and ground state.", "Its volume ends 7% smaller than in the measured structure from which it began. The calculation leaves out thermal and zero-point expansion."]}, "run_times": {"this_property": ["Our DFT code, r²SCAN+rVV10 single point with density of states (31 atoms, 72 k-points, 648-point k-mesh for the density of states): 98 s on 16 vCPUs (AMD EPYC)."]}}